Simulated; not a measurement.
{"title": "Diffusion of La through NbB₂, by Nb vacancies", "series": ["Guests in NbB₂, on the Nb site", "La in conducting borides, oxides and phosphides, on a metal's site"], "method": "Plane-wave PAW DFT in our DFT code, in a neutral periodic cell of the ideal crystal, of fixed size, at 0 K, with no zero-point energy or spin–orbit coupling. The learned potential PET-OMat-S 1.0 proposed starting structures, and gives none of the values. r²SCAN relaxed them with quicker settings: a 2×2×2 k-mesh, a smearing of 0.2 eV, coarser grids, larger cores for a host's late metals, and plane waves that fade out around 390 eV. r²SCAN's energies are single points at those structures, on a 6×6×5 mesh (interpolated from a coarser one) with that cutoff at 390 eV and a search for lower electronic and magnetic states, and are extrapolated from a smearing of 0.1 eV to none. PBEsol, RPBE and optB86b-vdW gave single points on the coarse mesh, with spin only where r²SCAN has moments and with those structures stretched to each one's own lattice, and take r²SCAN's correction for the mesh.", "search": "The potential found 8 forms and tried 39 paths between them. r²SCAN then made 9 relaxations, screened the saddles that could matter by single points, and made 4 climbing-image elastic bands, from bent starts. No saddle's vibrations were calculated. The search allows one vacancy, within 5.6 Å of the guest, and at most one host atom on a wrong site, so it leaves out clusters of vacancies. This is diffusion through the perfect lattice, while in a real film grain boundaries are often much faster.", "definitions": "The migration barrier is the highest saddle of the lowest path found on which the guest can travel without end, over the defect's lowest form. The pair has to travel as a whole, so the vacancy must also get round the guest, or leave it and come back. A binding energy is positive where the two attract. The activation energies are the highest saddle over the lone guest on its site, with and without the cost of making the vacancy, and hold at low temperature while few guests are paired. But where a vacancy costs less than the binding energy, most guests on these sites are paired in equilibrium, so the one with equilibrium vacancies counts from the pair, and equals the migration barrier. Clusters aren't allowed for. A guest that prefers another sort of site has to pay that difference too. A removed host atom joins its own pure element (body-centred cubic Nb; α-rhombohedral B), so energies for different sites aren't for one equilibrium. A relaxation volume is by how much the defect would swell the crystal at a fixed shape (which the bulk modulus also assumes), and directions are on the conventional cell's three axes.", "known_errors": "Against measurements, the main method's activation energies with equilibrium vacancies, taken at a pure element's chemical potential or midway between the two and not at these records' narrower limits, were 51% off on average (2.25 eV, and at worst 101% too high, for Mo in MoSi₂) for 10 cases in TiC, ZrC, NbC, NiAl, MoSi₂, TiSi₂, CoSi₂ and TiN, and 9 were too high. That misses our mark for the values. The other functionals erred alike. The cell's size and the search's limits explain a part. The rest, which wasn't tested, is probably that real samples are off stoichiometry, and diffuse by clusters of defects or along boundaries. So diffusion in a real film may be many decades faster. The barrier wasn't checked apart from the other terms. In tests, a final mesh 1.6 times as dense moved 9 barriers by 0.01 eV on average (0.4% of their size, and 0.03 eV at most), and 21 vacancies' formation energies by 0.03 eV on average (1.4% of their size, and 0.13 eV at most). Cells of twice the size moved 14 barriers by 0.09 eV on average (3.0% of their size, and 0.39 eV at most), and 12 vacancies' formation energies by 0.07 eV on average (2.3% of their size, and 0.29 eV at most). VASP in our DFT code's place moved 7 barriers by 0.01 eV on average (0.3% of their size, and 0.02 eV at most), and 4 vacancies' formation energies by 0.01 eV on average (0.3% of their size, and 0.02 eV at most). The search can miss a lower path or form. Of 53 routes that a test searched again, twice as hard and with other potentials, 4 ended with a saddle or a resting form over 0.1 eV lower, and 2 with one that much higher, by up to 23% of the barrier. Binding energies are less sure in proportion. The denser mesh moved 7 of them by 0.03 eV on average (9% of their size, and 0.06 eV at most), and the larger cells moved 10 by 0.04 eV (10%, and 0.14 eV at most).", "host": {"name": "NbB₂", "structure": "AlB₂ type", "space_group": "P6/mmm (191)", "r²SCAN lattice constants, Å": [3.102, 3.102, 3.324], "r²SCAN bulk modulus, GPa": 297, "supercell": "192 sites, at least 12.41 Å from their images", "formation energy, eV per atom": {"r²SCAN": -0.75, "PBEsol": -0.79, "RPBE": -0.71, "optB86b-vdW": -0.74}, "r²SCAN mean Bader charges, e": {"Nb": 1.42, "B": -0.71}}, "values": {"migration barrier, eV": {"r²SCAN": 5.66, "PBEsol": 6.02, "RPBE": 5.56, "optB86b-vdW": 5.67}, "vacancy's formation energy, eV": {"against pure Nb": {"r²SCAN": 1.35, "PBEsol": 1.87, "RPBE": 1.36, "optB86b-vdW": 1.57}}, "binding energy of the lowest pair, eV": {"r²SCAN": 0.03, "PBEsol": 0.02, "RPBE": 0.02, "optB86b-vdW": 0.02}, "activation energy at a fixed concentration of vacancies, eV": {"r²SCAN": 5.62, "PBEsol": 6.0, "RPBE": 5.53, "optB86b-vdW": 5.65}, "r²SCAN binding energy of a pair 5.37 Å apart, eV": 0.03, "the path's highest hop that moves the guest": {"in which": "the guest moves 2.92 Å", "its top over the lowest pair, eV": {"r²SCAN": 3.48, "PBEsol": 3.81, "RPBE": 3.59, "optB86b-vdW": 3.59}}, "directions": "That barrier is for travel within the (0 0 1) plane or any equivalent. A vacancy that goes further than 5.6 Å from the guest wasn't tried, and might open more directions at that barrier.", "migration barrier in all three dimensions (an upper bound), eV": {"r²SCAN": 9.18, "PBEsol": 9.4, "RPBE": 8.91, "optB86b-vdW": 9.23}, "agreement": "r²SCAN, PBEsol, RPBE and optB86b-vdW put the migration barrier from 5.56 to 6.02 eV, a spread of 8% of r²SCAN's value."}, "rates": {"about": "Each is log₁₀ of a rate in s⁻¹, as ν exp(−E/kT) with that functional's energy. ν is 5.6 THz, the frequency in a sine-shaped well of the limiting hop's r²SCAN height, length and mass. That leaves out the entropy and the number of equivalent hops, which can add two or more decades, and an error of 0.1 eV is 0.75 decades at 400 °C.", "one pair's passages over the highest saddle": {"100 °C": {"r²SCAN": -63.7, "PBEsol": -68.5, "RPBE": -62.3, "optB86b-vdW": -63.8}, "400 °C": {"r²SCAN": -29.6, "PBEsol": -32.3, "RPBE": -28.8, "optB86b-vdW": -29.7}, "800 °C": {"r²SCAN": -13.8, "PBEsol": -15.5, "RPBE": -13.3, "optB86b-vdW": -13.9}}}, "the lowest form, in r²SCAN": {"form": "The guest is on a site of Nb, 0.0 Å from its centre. Empty site: Nb (5.4 Å from the guest).", "guest's nearest atoms' distances, Å": {"B": [2.55, 2.55, 2.55, 2.55, 2.55, 2.55, 2.55, 2.55, 2.55, 2.55, 2.55, 2.55], "Nb": [3.14, 3.14, 3.14, 3.14, 3.14, 3.14]}, "guest's Bader charge, e": 1.17, "guest's Bader volume, Å³": 15.0, "guest's moment, μB": 0.0, "relaxation volume, Å³": 8.8, "atoms around the guest (x y z from it, Å)": "B 1.59 0.92 1.76; B -1.59 0.92 1.76; B 1.59 0.92 -1.76; B -1.59 0.92 -1.76; B -1.59 -0.92 -1.77; B 1.59 -0.92 -1.77; B -1.59 -0.92 1.77; B 1.59 -0.92 1.77; B 0.00 1.84 1.76; B 0.00 1.84 -1.76; B 0.00 -1.85 -1.76; B 0.00 -1.85 1.76; Nb 3.14 0.00 0.00; Nb -3.14 0.00 0.00; Nb 1.56 -2.72 0.00; Nb -1.56 -2.72 0.00; Nb -1.57 2.72 0.00; Nb 1.57 2.72 0.00; Nb 0.00 -0.01 3.39; Nb 0.00 -0.01 -3.39"}, "the highest saddle, in r²SCAN": {"on a hop in which": "an atom of Nb moves 3.05 Å", "that atom's nearest atoms' distances, Å": {"B": [2.12, 2.12, 2.21, 2.21, 2.65, 2.66, 2.74, 2.74], "Nb": [2.61]}, "guest's nearest atoms' distances, Å": {"B": [2.52, 2.52, 2.52, 2.52, 2.56, 2.56, 2.56, 2.56, 2.59, 2.59, 2.59, 2.59], "Nb": [3.09, 3.11, 3.19, 3.19, 3.24]}, "guest's Bader charge, e": 1.23, "guest's Bader volume, Å³": 15.3, "guest's moment, μB": 0.0, "relaxation volume, Å³": 16.4, "atoms around the guest (x y z from it, Å)": "B -1.56 -0.83 -1.80; B -1.56 -0.83 1.80; B 0.01 -1.80 -1.77; B 0.01 -1.80 1.77; B 1.63 -0.83 1.78; B 1.63 -0.83 -1.78; B -1.55 1.01 -1.76; B -1.55 1.01 1.76; B 1.62 1.01 1.75; B 1.62 1.01 -1.75; B 0.04 1.92 1.74; B 0.04 1.92 -1.74; Nb 1.77 -2.53 0.00; Nb -3.11 0.11 0.00; Nb 3.19 0.13 0.00; Nb -1.53 2.81 0.00; Nb 1.61 2.81 0.00; Nb 0.04 0.11 -3.41; Nb 0.04 0.11 3.41"}, "path": {"about": "Energies here are r²SCAN's with the quicker settings, over form A, which is the lowest with the final ones. These hops can be repeated without end, and each round advances the guest by 1.55 Å along [1 0 0] on average.", "forms": {"A": {"energy, eV": 0.0, "form": "The guest is on a site of Nb, 0.0 Å from its centre. Empty site: Nb (5.4 Å from the guest)."}, "B": {"energy, eV": 0.13, "form": "The guest is on a site of Nb, 0.09 Å from its centre. Empty site: Nb (3.0 Å from the guest)."}}, "hops": [{"from": "A", "to": "B", "in which": "an atom of Nb moves 3.05 Å", "top, eV": 5.63}, {"from": "B", "to": "B", "in which": "the guest moves 2.92 Å", "top, eV": 3.43}, {"from": "B", "to": "A", "in which": "an atom of Nb moves 3.05 Å", "top, eV": 5.63}]}, "notes_on_the_results": {"doubts": ["In r²SCAN this ideal crystal would gain by forming vacancies at any chemical potentials, so a real one probably differs from it, and nothing is given for an equilibrium."]}, "run_times": ["r²SCAN relaxation of the perfect supercell, in our DFT code (192 atoms): 84 s on 16 vCPUs (AMD EPYC).", "r²SCAN single points at the full cutoff, on the fine mesh with a search for lower electronic states, and on the coarse mesh, in our DFT code, 2 runs (191 to 192 atoms): 730 to 821 s each on 16 vCPUs (AMD EPYC).", "single points in PBEsol, RPBE, optB86b-vdW, in our DFT code, 2 runs (191 to 192 atoms): 158 to 238 s each on 8 vCPUs (AMD EPYC).", "relaxations of a reference crystal or molecule in each functional, in our DFT code, 8 runs (1 to 36 atoms): 5 to 49 s each on 8 vCPUs (AMD EPYC).", "a search for forms and paths with the learned potential PET-OMat-S 1.0, which only proposes structures (191 atoms): 873 s on 8 vCPUs (Intel Xeon).", "a stretch of the search for the lowest path, which is many r²SCAN relaxations and elastic bands, in our DFT code (191 atoms): 120 s on one H100.", "r²SCAN single points at the full cutoff, on the fine mesh with a search for lower electronic states, and on the coarse mesh, in our DFT code, 7 runs (191 to 192 atoms): 33 to 62 s each on one H100.", "single points in PBEsol, RPBE, optB86b-vdW, in our DFT code, 2 runs (191 to 192 atoms): 11 to 59 s each on one H100.", "a search for single sites' forms with the learned potential PET-OMat-S 1.0, which only proposes structures, 2 runs (191 to 192 atoms): 76 to 722 s each on 4 vCPUs (AMD EPYC, Intel Xeon).", "r²SCAN relaxations of one site, in our DFT code, 2 runs (191 to 192 atoms): 99 to 158 s each on 8 vCPUs (AMD EPYC, AMD EPYC 9755)."]}